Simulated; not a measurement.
{"series": "Permittivity and gap: perovskite BaTiO₃ with n times 1 Ca for Ba and 1 Hf for Ti, with its cations in a quasi-random order, stress-free", "what_changes": "the share", "about": "These values are gathered from the members' own records, and the series may have further members that aren't given here. A pair of members is compared in the methods that have both. The methods disagree on it if two put it in opposite orders, each by more than any stated margin, and it's otherwise too close to tell if one is within that margin. Signs are counted likewise. A percentage is null where the mean size is within the margin. Agreement between methods doesn't show that they're right.", "quantities": [{"quantity": "1000 over the mean static permittivity", "methods_and_checks": [{"for": ["n = 0"], "about": "DFT in VASP at 0 K, in small ordered cells, from structures that the learned potential PET-MAD proposed. Each functional has its own relaxations. A ferroelectric cell's permittivity is that of one frozen domain. So a dopant or strain that makes it more polar can lower it here, and yet raise it at room temperature, by bringing the Curie point nearer. No such permittivity has a check against measurements. Of the checks against measurements that bear on such cells, r²SCAN+rVV10 passed 2 and missed 2, as the members' records say."}, {"for": ["n = 1 in 8 formula units, Ba₇CaTi₇HfO₂₄", "n = 2 in 8 formula units, Ba₆Ca₂Ti₆Hf₂O₂₄", "n = 4 in 8 formula units, Ba₄Ca₄Ti₄Hf₄O₂₄"], "about": "DFT in VASP at 0 K, in small ordered cells, from structures that the learned potential PET-MAD proposed. Each functional has its own relaxations. A ferroelectric cell's permittivity is that of one frozen domain. So a dopant or strain that makes it more polar can lower it here, and yet raise it at room temperature, by bringing the Curie point nearer. No such permittivity has a check against measurements. Of the checks against measurements that bear on such cells, r²SCAN+rVV10 passed 2 and missed 3, as the members' records say. It missed the check of changes with doping and alloying. A doped cell is one arrangement in one shape of cell, either of which can decide the sign of a change."}, {"for": ["n = 6 in 8 formula units, Ba₂Ca₆Ti₂Hf₆O₂₄"], "about": "DFT in VASP at 0 K, in small ordered cells, from structures that the learned potential PET-MAD proposed. Each functional has its own relaxations. A ferroelectric cell's permittivity is that of one frozen domain. So a dopant or strain that makes it more polar can lower it here, and yet raise it at room temperature, by bringing the Curie point nearer. No such permittivity has a check against measurements. Of the checks against measurements that bear on such cells, r²SCAN+rVV10 passed 2 and missed 1, as the members' records say. It missed the check of changes with doping and alloying. A doped cell is one arrangement in one shape of cell, either of which can decide the sign of a change."}], "members": [{"member": "n = 0", "note": "Its own record lists a doubt.", "r²SCAN+rVV10": 20.5, "PBEsol": 17.9, "LDA": 11.2}, {"member": "n = 1 in 8 formula units, Ba₇CaTi₇HfO₂₄", "note": "By formal charges, its ions' shifts give a polarisation in µC/cm² of 22.9 in r²SCAN+rVV10, 23.7 in PBEsol and 21 in the LDA. Its own record lists a doubt.", "PBEsol": 17.0}, {"member": "n = 2 in 8 formula units, Ba₆Ca₂Ti₆Hf₂O₂₄", "note": "As the cell repeats, its added Ca and Hf atoms form endless rows of sites under 4 Å apart. By formal charges, its ions' shifts give a polarisation in µC/cm² of 28.7 in r²SCAN+rVV10, 31.4 in PBEsol and 28.5 in the LDA. Its own record lists a doubt.", "r²SCAN+rVV10": 20.5, "PBEsol": 19.0, "LDA": 9.9}, {"member": "n = 4 in 8 formula units, Ba₄Ca₄Ti₄Hf₄O₂₄", "note": "As the cell repeats, its added Ca and Hf atoms form an endless network of sites under 4 Å apart. Its own record lists a doubt."}, {"member": "n = 6 in 8 formula units, Ba₂Ca₆Ti₂Hf₆O₂₄", "note": "As the cell repeats, its remaining Ba and Ti atoms form endless rows of sites under 4 Å apart. Its own record lists a doubt."}]}, {"quantity": "the permittivity between fields of ±1 MV/cm along the most polarisable axis", "methods_and_checks": [{"for": ["n = 0"], "about": "DFT in VASP at 0 K, in small ordered cells, from structures that the learned potential PET-MAD proposed. Each functional has its own relaxations. Of the checks against measurements that bear on such cells, r²SCAN+rVV10 passed none and missed 1, as the members' records say."}, {"for": ["n = 1 in 8 formula units, Ba₇CaTi₇HfO₂₄", "n = 2 in 8 formula units, Ba₆Ca₂Ti₆Hf₂O₂₄", "n = 4 in 8 formula units, Ba₄Ca₄Ti₄Hf₄O₂₄"], "about": "DFT in VASP at 0 K, in small ordered cells, from structures that the learned potential PET-MAD proposed. Each functional has its own relaxations. Of the checks against measurements that bear on such cells, r²SCAN+rVV10 passed none and missed 1, as the members' records say. A doped cell is one arrangement in one shape of cell, either of which can decide the sign of a change."}, {"for": ["n = 6 in 8 formula units, Ba₂Ca₆Ti₂Hf₆O₂₄"], "about": "DFT in VASP at 0 K, in small ordered cells, from structures that the learned potential PET-MAD proposed. Each functional has its own relaxations. For such cells it has no check against measurements. A doped cell is one arrangement in one shape of cell, either of which can decide the sign of a change."}], "members": [{"member": "n = 0", "note": "The field switches it in the LDA. Its own record lists a doubt.", "r²SCAN+rVV10": 53.4, "PBEsol": 66.4, "LDA": 259.0}, {"member": "n = 1 in 8 formula units, Ba₇CaTi₇HfO₂₄", "note": "Its own record lists a doubt.", "r²SCAN+rVV10": 52.9, "PBEsol": 62.1, "LDA": 107.0}, {"member": "n = 2 in 8 formula units, Ba₆Ca₂Ti₆Hf₂O₂₄", "note": "As the cell repeats, its added Ca and Hf atoms form endless rows of sites under 4 Å apart. The field switches it in the LDA. Its own record lists a doubt.", "r²SCAN+rVV10": 146.0, "PBEsol": 140.0, "LDA": 134.0}, {"member": "n = 4 in 8 formula units, Ba₄Ca₄Ti₄Hf₄O₂₄", "note": "As the cell repeats, its added Ca and Hf atoms form an endless network of sites under 4 Å apart. The field switches it in r²SCAN+rVV10 and PBEsol. Its own record lists a doubt."}, {"member": "n = 6 in 8 formula units, Ba₂Ca₆Ti₂Hf₆O₂₄", "note": "As the cell repeats, its remaining Ba and Ti atoms form endless rows of sites under 4 Å apart. Its own record lists a doubt."}]}, {"quantity": "the gap, in eV", "methods_and_checks": [{"for": ["n = 0"], "about": "DFT in VASP at 0 K, in small ordered cells, from structures that the learned potential PET-MAD proposed. Each functional has its own relaxations, but for the hybrids and any G₀W₀, which are on the r²SCAN+rVV10 structures. Of the checks against measurements that bear on such cells, HSE06 passed 1 and missed none, as the members' records say."}, {"for": ["n = 1 in 8 formula units, Ba₇CaTi₇HfO₂₄", "n = 2 in 8 formula units, Ba₆Ca₂Ti₆Hf₂O₂₄", "n = 4 in 8 formula units, Ba₄Ca₄Ti₄Hf₄O₂₄", "n = 6 in 8 formula units, Ba₂Ca₆Ti₂Hf₆O₂₄"], "about": "DFT in VASP at 0 K, in small ordered cells, from structures that the learned potential PET-MAD proposed. Each functional has its own relaxations, but for the hybrids and any G₀W₀, which are on the r²SCAN+rVV10 structures. Of the checks against measurements that bear on such cells, HSE06 passed 1 and missed none, as the members' records say. A doped cell is one arrangement in one shape of cell, either of which can decide the sign of a change."}], "members": [{"member": "n = 0", "note": "Its own record lists a doubt.", "r²SCAN+rVV10": 2.75, "PBEsol": 2.32, "LDA": 2.13, "HSE06": 3.87, "dielectric-dependent hybrid": 3.88, "G₀W₀": 4.3}, {"member": "n = 1 in 8 formula units, Ba₇CaTi₇HfO₂₄", "note": "Its own record lists a doubt.", "r²SCAN+rVV10": 2.83, "PBEsol": 2.43, "LDA": 2.29, "HSE06": 3.97, "dielectric-dependent hybrid": 4.04}, {"member": "n = 2 in 8 formula units, Ba₆Ca₂Ti₆Hf₂O₂₄", "note": "As the cell repeats, its added Ca and Hf atoms form endless rows of sites under 4 Å apart. Its own record lists a doubt.", "r²SCAN+rVV10": 2.83, "PBEsol": 2.41, "LDA": 2.3, "HSE06": 3.97, "dielectric-dependent hybrid": 4.12}, {"member": "n = 4 in 8 formula units, Ba₄Ca₄Ti₄Hf₄O₂₄", "note": "As the cell repeats, its added Ca and Hf atoms form an endless network of sites under 4 Å apart. Its own record lists a doubt.", "r²SCAN+rVV10": 2.98, "PBEsol": 2.6, "LDA": 2.54, "HSE06": 4.14, "dielectric-dependent hybrid": 4.38}, {"member": "n = 6 in 8 formula units, Ba₂Ca₆Ti₂Hf₆O₂₄", "note": "As the cell repeats, its remaining Ba and Ti atoms form endless rows of sites under 4 Å apart. Its own record lists a doubt.", "r²SCAN+rVV10": 3.7, "PBEsol": 3.25, "LDA": 3.21, "HSE06": 4.9, "dielectric-dependent hybrid": 5.26}], "agreement": {"margin": 0.02, "all methods": {"on_each_member's_sign": {"agree": 5, "disagree": 0}, "on_each_pair's_order": {"agree": 9, "disagree": 0, "too_close_to_tell": 1}}, "PBEsol against r²SCAN+rVV10": {"on_each_member's_sign": {"agree": 5, "disagree": 0}, "on_each_pair's_order": {"agree": 9, "disagree": 0, "too_close_to_tell": 1}, "mean_difference": -0.416, "mean_absolute_difference_as_percent_of_the_mean_size": 13.8, "mean_absolute_difference_in_changes_between_members_as_percent_of_their_mean_size": 8.3}, "LDA against r²SCAN+rVV10": {"on_each_member's_sign": {"agree": 5, "disagree": 0}, "on_each_pair's_order": {"agree": 9, "disagree": 0, "too_close_to_tell": 1}, "mean_difference": -0.524, "mean_absolute_difference_as_percent_of_the_mean_size": 17.4}, "HSE06 against r²SCAN+rVV10": {"on_each_member's_sign": {"agree": 5, "disagree": 0}, "on_each_pair's_order": {"agree": 9, "disagree": 0, "too_close_to_tell": 1}, "mean_difference": 1.15, "mean_absolute_difference_as_percent_of_the_mean_size": 38.2, "mean_absolute_difference_in_changes_between_members_as_percent_of_their_mean_size": 8.8}, "dielectric-dependent hybrid against r²SCAN+rVV10": {"on_each_member's_sign": {"agree": 5, "disagree": 0}, "on_each_pair's_order": {"agree": 9, "disagree": 0, "too_close_to_tell": 1}, "mean_difference": 1.32, "mean_absolute_difference_as_percent_of_the_mean_size": 43.7, "mean_absolute_difference_in_changes_between_members_as_percent_of_their_mean_size": 51.2}}}]}